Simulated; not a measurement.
{"formula": "AgMn(SeO4)2", "space_group": "P-1", "property": "electronic permittivity and Born charges", "method": {"name": "HSE06 perturbation theory, with the ions held, on the structure from r²SCAN, in its magnetic order", "program": "dft", "known_error": "In our tests of HSE06 on 15 magnetic insulators, beside four in which it gave no value or didn't finish, the electronic permittivity was typically 6% from the measured one, and no crystal's mean error was much over 10%, except in two compounds of Eu, whose values were 20 and 51% too high."}, "notes": ["The indices and the reflectance, at normal incidence, hold well below the gap and above the vibrations, and the polarisability is by Clausius and Mossotti's relation. A single permittivity is a mean over directions, and the single index and the reflectance follow from the mean electronic permittivity. The principal indices are listed lowest first, and the birefringence is their spread.", "Tensors have x along a and y in the plane of a and b, and a Born tensor is that of the atom at its site's listed position, with a row for each direction of the field. An element's sites are numbered in the structure's order.", "The remaining notes are on the crystal's structure and ground state.", "r²SCAN can choose the wrong magnetic order, or give one to a crystal that really has none."], "caution": "Some of these results are doubtful; see the notes after them.", "values": {"electronic_permittivity": 3.56, "refractive_index": 1.89, "principal_refractive_indices": [1.8, 1.913, 1.947], "birefringence": 0.147, "reflectance_below_the_gap": 0.094, "electronic_polarisability_Å3_per_formula_unit": 16.9, "electronic_permittivity_tensor": [[3.78, 0.05, 0.01], [0.05, 3.42, 0.21], [0.01, 0.21, 3.5]], "born_charges_e": [{"site": "Ag", "mean": 1.5, "tensor": [[1.61, 0.01, 0.06], [0.07, 1.51, 0.11], [0.12, 0.05, 1.39]]}, {"site": "Mn", "mean": 3.71, "tensor": [[4.2, 1.09, 0.07], [-0.7, 3.41, 0.27], [-0.18, 0.33, 3.52]]}, {"site": "Se", "mean": 3.93, "tensor": [[4.29, -0.72, 0.01], [0.63, 3.69, 0.29], [0.16, 0.37, 3.82]]}, {"site": "O1", "mean": -1.78, "tensor": [[-2.3, 0.81, 0.99], [0.61, -1.5, -0.48], [0.85, -0.43, -1.55]]}, {"site": "O2", "mean": -1.55, "tensor": [[-1.2, -0.05, -0.07], [-0.18, -2.09, 0.6], [-0.1, 0.38, -1.36]]}, {"site": "O3", "mean": -1.4, "tensor": [[-1.25, 0.05, -0.02], [-0.11, -1.18, -0.05], [-0.02, 0, -1.78]]}, {"site": "O4", "mean": -1.8, "tensor": [[-2.45, -0.63, -0.97], [-0.63, -1.37, -0.56], [-0.85, -0.52, -1.58]]}]}, "structure": {"cell": {"a": 4.806, "b": 4.879, "c": 7.811, "alpha": 75.79, "beta": 73.01, "gamma": 62.22}, "sites": [["Ag", "1a", 0, 0, 0], ["Mn", "1h", 0.5, 0.5, 0.5], ["Se", "2i", 0.2299, 0.2437, 0.2639], ["O", "2i", 0.1191, 0.4701, 0.6538], ["O", "2i", 0.2207, 0.9021, 0.3282], ["O", "2i", 0.3061, 0.3191, 0.0458], ["O", "2i", 0.4782, 0.7564, 0.6601]], "relaxed_in": "r²SCAN", "starting_structure": "a calculated one from the Alexandria database"}, "ground_state": {"method": "r²SCAN", "program": "dft", "energy_above_hull_meV_per_atom": 94, "magnetic_order": "antiferromagnetic"}, "notes_on_the_results": {"notes": ["Where the gap without exact exchange is narrow or closed, as it is here, HSE06's electronic permittivity can be far off.", "The structure's stability wasn't tested in HSE06. In r²SCAN a vibration at Γ is imaginary, at 48i cm⁻¹.", "The remaining notes are on the crystal's structure and ground state.", "The crystal's relaxation began in space group R-3 with 12 atoms in the primitive cell, and didn't keep that symmetry.", "Without a U, the gap in r²SCAN of a compound with moments on an open d shell can be several times too narrow."]}, "run_times": {"this_property": ["HSE06 single point (24 atoms, 36 k-points, spin-polarised): 2.1 min on 16 vCPUs (Intel Xeon).", "HSE06 DFPT permittivity and Born charges with their ground state (24 atoms, 36 k-points, further k-points of its own for the field's response, spin-polarised): 12 min on 32 vCPUs (Intel Xeon).", "Together these used 6.7 vCPU-hours."]}}